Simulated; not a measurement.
{"formula": "HgBeTe2", "space_group": "Pna2_1", "property": "Raman spectrum", "method": {"name": "harmonic modes at Γ, from force constants by displacements in r²SCAN+rVV10, and Born charges and Raman tensors by perturbation theory in r²SCAN, with Placzek's formula for a powder's areas at 532 nm and 300 K, off resonance", "program": "The DFT code, with our own scripts for the modes, their symmetries and their areas", "known_error": "In our tests on 40 insulators, half of 110 measured Raman lines were met within 1.4%, and nine in ten within 7%; the line of largest area was the one that is measured strongest in 8 of 10 crystals (whose spectra we took from memory), and no efficiency was set against a measured one."}, "notes": ["Strongest means of largest area. Widths aren't calculated, and a narrow line may stand taller.", "Only a few kinds of bond are examined in naming a mode's motion, so it may also stretch others.", "Stability away from Γ wasn't calculated.", "The values leave out spin–orbit coupling.", "The remaining notes are on the crystal's structure and ground state.", "The gap in r²SCAN+rVV10 is typically 20 to 30% too narrow, by our tests.", "With spin–orbit coupling a gap in r²SCAN+rVV10 is usually too narrow, so it needn't be nearer the real one than the gap without."], "caution": "Some of these results are doubtful; see the notes after them.", "values": {"lines_allowed_by_symmetry": 45, "strongest_line_cm-1": 133, "strongest_line_percent_of_area": 21, "strongest_line_efficiency_1e-9_per_cm_per_sr": 3100, "total_efficiency_1e-9_per_cm_per_sr": 14000, "lines": [{"frequency_cm-1": 28, "symmetry": "A2", "area_percent_of_strongest": null, "kinetic_energy_and_motion": "Hg 71%, Te 29%"}, {"frequency_cm-1": 28, "symmetry": "A1", "area_percent_of_strongest": null, "kinetic_energy_and_motion": "Hg 73%, Te 26%"}, {"frequency_cm-1": 29, "symmetry": "B1", "area_percent_of_strongest": null, "kinetic_energy_and_motion": "Hg 66%, Te 33%"}, {"frequency_cm-1": 31, "symmetry": "A1", "area_percent_of_strongest": null, "kinetic_energy_and_motion": "Hg 74%, Te 26%"}, {"frequency_cm-1": 40, "symmetry": "A2", "area_percent_of_strongest": null, "kinetic_energy_and_motion": "Hg 75%, Te 25%"}, {"frequency_cm-1": 40, "symmetry": "B2", "area_percent_of_strongest": null, "kinetic_energy_and_motion": "Hg 77%, Te 23%"}, {"frequency_cm-1": 47, "symmetry": "B1", "area_percent_of_strongest": null, "kinetic_energy_and_motion": "Hg 69%, Te 30%"}, {"frequency_cm-1": 48, "symmetry": "A2", "area_percent_of_strongest": null, "kinetic_energy_and_motion": "Hg 75%, Te 24%"}, {"frequency_cm-1": 48, "symmetry": "B2", "area_percent_of_strongest": null, "kinetic_energy_and_motion": "Hg 79%, Te 20%"}, {"frequency_cm-1": 63, "symmetry": "B1", "area_percent_of_strongest": 40, "kinetic_energy_and_motion": "Te 56%, Hg 40%"}, {"frequency_cm-1": 70, "symmetry": "A1", "area_percent_of_strongest": 96, "kinetic_energy_and_motion": "Te 70%, Hg 25%"}, {"frequency_cm-1": 79, "symmetry": "B2", "area_percent_of_strongest": 16, "kinetic_energy_and_motion": "Te 55%, Hg 42%"}, {"frequency_cm-1": 81, "symmetry": "A1", "area_percent_of_strongest": 26, "kinetic_energy_and_motion": "Te 76%, Hg 20%"}, {"frequency_cm-1": 86, "symmetry": "A2", "area_percent_of_strongest": 5, "kinetic_energy_and_motion": "Te 93%"}, {"frequency_cm-1": 103, "symmetry": "A2", "area_percent_of_strongest": 2, "kinetic_energy_and_motion": "Te 76%, Hg 22%"}, {"frequency_cm-1": 104, "symmetry": "B1", "area_percent_of_strongest": "<1", "kinetic_energy_and_motion": "Te 78%, Hg 20%"}, {"frequency_cm-1": 119, "symmetry": "A2", "area_percent_of_strongest": 1, "kinetic_energy_and_motion": "Te 89%"}, {"frequency_cm-1": 121, "symmetry": "B2", "area_percent_of_strongest": 5, "kinetic_energy_and_motion": "Te 86%"}, {"frequency_cm-1": 123, "symmetry": "A1", "area_percent_of_strongest": 58, "kinetic_energy_and_motion": "Te 83%, Hg 17%"}, {"frequency_cm-1": 124, "symmetry": "B1", "area_percent_of_strongest": "<1", "kinetic_energy_and_motion": "Te 82%, Hg 18%"}, {"frequency_cm-1": 129, "symmetry": "A1", "area_percent_of_strongest": 50, "kinetic_energy_and_motion": "Te 79%, Hg 20%"}, {"frequency_cm-1": 130, "symmetry": "B2", "area_percent_of_strongest": 3, "kinetic_energy_and_motion": "Te 89%"}, {"frequency_cm-1": 131, "symmetry": "B1", "area_percent_of_strongest": 2, "kinetic_energy_and_motion": "Te 75%, Hg 24%"}, {"frequency_cm-1": 133, "symmetry": "A1", "area_percent_of_strongest": 100, "kinetic_energy_and_motion": "Te 88%"}, {"frequency_cm-1": 136, "symmetry": "A2", "area_percent_of_strongest": "<1", "kinetic_energy_and_motion": "Te 87%"}, {"frequency_cm-1": 139, "symmetry": "B1", "area_percent_of_strongest": 4, "kinetic_energy_and_motion": "Te 87%"}, {"frequency_cm-1": 139, "symmetry": "B2", "area_percent_of_strongest": "<1", "kinetic_energy_and_motion": "Te 85%"}, {"frequency_cm-1": 142, "symmetry": "A2", "area_percent_of_strongest": "<1", "kinetic_energy_and_motion": "Te 82%, Hg 17%"}, {"frequency_cm-1": 142, "symmetry": "A1", "area_percent_of_strongest": 16, "kinetic_energy_and_motion": "Te 83%, Hg 16%"}, {"frequency_cm-1": 143, "symmetry": "A2", "area_percent_of_strongest": 3, "kinetic_energy_and_motion": "Te 84%, Hg 16%"}, {"frequency_cm-1": 143, "symmetry": "B2", "area_percent_of_strongest": 3, "kinetic_energy_and_motion": "Te 94%"}, {"frequency_cm-1": 150, "symmetry": "B2", "area_percent_of_strongest": "<1", "kinetic_energy_and_motion": "Te 84%, Hg 15%"}, {"frequency_cm-1": 153, "symmetry": "B1", "area_percent_of_strongest": "<1", "kinetic_energy_and_motion": "Te 92%"}, {"frequency_cm-1": 402, "symmetry": "B2", "area_percent_of_strongest": "<1", "kinetic_energy_and_motion": "Be 96%; stretches Be–Te"}, {"frequency_cm-1": 415, "symmetry": "B1", "area_percent_of_strongest": "<1", "kinetic_energy_and_motion": "Be 94%; stretches Be–Te"}, {"frequency_cm-1": 415, "symmetry": "A1", "area_percent_of_strongest": 4, "kinetic_energy_and_motion": "Be 97%; stretches Be–Te"}, {"frequency_cm-1": 417, "symmetry": "A2", "area_percent_of_strongest": "<1", "kinetic_energy_and_motion": "Be 96%; stretches Be–Te"}, {"frequency_cm-1": 426, "symmetry": "A1", "area_percent_of_strongest": 5, "kinetic_energy_and_motion": "Be 94%; stretches Be–Te"}, {"frequency_cm-1": 427, "symmetry": "A2", "area_percent_of_strongest": 2, "kinetic_energy_and_motion": "Be 95%; stretches Be–Te"}, {"frequency_cm-1": 432, "symmetry": "A1", "area_percent_of_strongest": 3, "kinetic_energy_and_motion": "Be 95%; stretches Be–Te"}, {"frequency_cm-1": 432, "symmetry": "B2", "area_percent_of_strongest": 1, "kinetic_energy_and_motion": "Be 98%; stretches Be–Te"}, {"frequency_cm-1": 434, "symmetry": "B1", "area_percent_of_strongest": "<1", "kinetic_energy_and_motion": "Be 96%; stretches Be–Te"}, {"frequency_cm-1": 452, "symmetry": "A2", "area_percent_of_strongest": 12, "kinetic_energy_and_motion": "Be 98%; stretches Be–Te"}, {"frequency_cm-1": 454, "symmetry": "B2", "area_percent_of_strongest": 3, "kinetic_energy_and_motion": "Be 97%; stretches Be–Te"}, {"frequency_cm-1": 459, "symmetry": "B1", "area_percent_of_strongest": 1, "kinetic_energy_and_motion": "Be 98%; stretches Be–Te"}], "optical_modes_by_where_symmetry_allows_them": {"Raman": "12A2", "Raman and infrared": "11A1 + 11B1 + 11B2"}, "mean_electronic_permittivity": 9.19}, "structure": {"cell": {"a": 7.326, "b": 8.576, "c": 7.052}, "sites": [["Hg", "4a", 0.0863, 0.1244, 0], ["Be", "4a", 0.0735, 0.6259, 0.0058], ["Te", "4a", 0.0599, 0.6013, 0.6588], ["Te", "4a", 0.1067, 0.1481, 0.6034]], "relaxed_in": "r²SCAN+rVV10", "starting_structure": "a calculated one from the Alexandria database"}, "ground_state": {"method": "r²SCAN+rVV10", "program": "dft", "energy_above_hull_meV_per_atom": 14, "magnetic_order": "none"}, "notes_on_the_results": {"notes": ["Its lines under 50 cm⁻¹ aren't counted among the strongest, in the shares or in the efficiencies. They lie close to the laser's own line, and their areas go nearly as the inverse square of an unsure frequency. As calculated, and in percent of the strongest line above 50 cm⁻¹, those areas are 16 at 28, 72 at 28, 6 at 29, 38 at 31, under 1 at 40, 11 at 40, 4 at 47, 4 at 48 and under 1 at 48 cm⁻¹.", "The line at 70 cm⁻¹ is 96% as strong as the strongest, so a small error could make them change places.", "In the vibration at 133 cm⁻¹, with the largest move of an atom taken as 0.1 Å, the first-order changes of length include +0.02 to +0.03 Å for Be–Te (2.43 to 2.46 Å long) and −0.13 to +0.02 Å for Hg–Te (2.81 to 2.83 Å long, and changing most at 2.82).", "For the three strongest lines above 50 cm⁻¹, the sites with at least 15% of the kinetic energy are: Te1 (73%) in the A1 line at 133 cm⁻¹; Te1 (40%), Te2 (31%) and Hg (25%) in the A1 line at 70 cm⁻¹; Te1 (79%) and Hg (17%) in the A1 line at 123 cm⁻¹. An element's sites are numbered in the structure's order.", "With a least direct gap of only 1.44 eV in r²SCAN+rVV10, the Raman strengths are rough, and in our test a gap of 1.2 eV gave ZnO the wrong strongest line. They grow fast as a gap narrows, so any error in the gap shows in them, and a laser of 2.33 eV that is near the real gap, or above it, gives other strengths, by resonance.", "Polar modes are given at their transverse frequencies, with only the Raman area that is scattered within about 15 cm⁻¹ of those. Their longitudinal and oblique waves scatter at other frequencies, up to 465 cm⁻¹, and are left out of the lines, the total and the shares."]}, "run_times": {"this_property": ["r²SCAN+rVV10 finite-difference Γ-point phonons with their ground state (16 atoms, 54 k-points): 3.9 min on 16 vCPUs (AMD EPYC).", "r²SCAN DFPT permittivity and Born charges with their ground state (16 atoms, 54 k-points, further k-points of its own for the field's response): 2.5 min on 16 vCPUs (AMD EPYC).", "r²SCAN DFPT Raman tensors and χ⁽²⁾ with their ground state (16 atoms, 48 k-points, 180-point k-mesh for the density and further k-points of its own for the field's response): 38 min on 16 vCPUs (Intel Xeon).", "Together these used 12 vCPU-hours."]}}